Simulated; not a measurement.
{"formula": "CaAgScS3", "space_group": "P2_1/m", "property": "point defect", "of": {"defect": "Ho on Ca's site"}, "method": {"name": "HSE06 supercell at one k-point, with the atoms held where r²SCAN left them after a search in PBEsol, and corrected for its size, with the 4f electrons of Ho held in the core, as many as Ho³⁺ has", "program": "VASP 6.6.1, with our DFT code for the band gap and the permittivities, and pydefect 0.10.1 for the correction", "known_error": "This sort of defect wasn't checked systematically, but donors' levels deeper than 0.1 eV were 0.3 eV from measured ones on average, and anion vacancies' 0.5 eV; any level at which the 4f shell of Ho gains or loses an electron is missing, and so is any charge that needs one."}, "notes": ["Charges from +1 to −1 were calculated, in a supercell of 48 atoms whose images lie 10.0 Å apart. There, at one mean-value k-point, away from Γ, VASP relaxed ten defect structures with PBEsol, and then, with r²SCAN, the best at each charge that the defect held. A relaxation stops, often at its first step in the second functional, once it is predicted to gain under 4 meV more in the first or 8 meV in the second, and that gain is counted. One that runs out of steps may have up to 50 meV left. The size correction (after Kumagai and Oba) uses a static permittivity of 16 to 30 by axis.", "Only the nearest neighbours are listed, so longer bonds may be left out.", "A shallow level's depth isn't the hybrid's own, since the model takes its mass and permittivity from the study in r²SCAN.", "The remaining notes are on the crystal's structure and ground state.", "r²SCAN puts Cu's and Ag's filled d levels too high, so such a compound's gap is typically 0.6 to 1.1 eV too narrow, and can close."], "caution": "Some of these results are doubtful; see the notes after them.", "structure": {"cell": {"a": 7.275, "b": 3.821, "c": 9.247, "beta": 106.5}, "sites": [["Ag", "2e", 0.112, 0.25, 0.0909], ["Ca", "2e", 0.26, 0.25, 0.7899], ["Sc", "2e", 0.6886, 0.25, 0.6536], ["S", "2e", 0.0659, 0.25, 0.3445], ["S", "2e", 0.567, 0.25, 0.3654], ["S", "2e", 0.6905, 0.25, 0.9583]], "relaxed_in": "r²SCAN", "starting_structure": "a calculated one from the Open Quantum Materials Database"}, "values": {"host_band_gap_eV": 1.56, "stable_charges": [1, 0], "transition_levels": [{"charges": "+1/0", "above_valence_band_eV": 1.54, "below_conduction_band_eV": 0.02, "kind": "shallow donor"}]}, "ground_state": {"method": "r²SCAN", "program": "our DFT code", "energy_above_hull_meV_per_atom": 80, "magnetic_order": "none"}, "notes_on_the_results": {"notes": ["VASP then ran HSE06 on two of the defect's structures and on the perfect cell, with the atoms held. Those are the states that were stable in r²SCAN or might become so, and the hybrid hasn't tested any other charge. The valence-band top is the perfect cell's highest level, moved by r²SCAN's step from its k-point to the true top, and the gap of 1.6 eV is HSE06's by our DFT code.", "As the Fermi level rises through the gap, the defect's charge goes from +1 to 0. (+1/0) is shallow: no deeper state of its electron was found, and a hydrogen-like model with a calculated band mass of 0.58 free-electron masses binds it by roughly 0.018 eV. No negative state was found to be stable in the gap.", "Counting from the valence-band top, the study from r²SCAN's energies, in the same gap, has (+1/0) shallow, about 0.018 eV from the conduction-band bottom by a hydrogen-like model.", "At a charge of +1, it has 7 S at 2.80 to 2.99 Å and 1 Ag at 3.22 Å, where Ca had 7 S at 2.89 to 3.08 Å and 1 Ag at 3.26 Å.", "In HSE06 some of the charge is in a band at a charge of 0, so that state is left out.", "The 4f electrons of Ho are held in the core, so any band edge, level or trapping that they would bring is left out. At a charge of −1 the extra electrons spread widely from each of the search's usual starting structures that settled in PBEsol, whose conduction band lies too low. So four distorted starting structures were relaxed again at a k-point where that band lies 0.39 eV higher. None gave a settled structure with those electrons localised in the gap. A DX centre isn't ruled out.", "These further numbers aren't settled. A state at a charge of 0 isn't counted, since some of the charge is in a band. If it is counted, then by HSE06's own states, at +1 and 0, (+1/0) lies 0.17 eV inside the conduction band. The energy of so spread an electron depends on the cell. At its one k-point, the perfect crystal's lowest empty level lies 0.46 eV above the conduction-band bottom, and the electron gains up to 0.13 eV by exchange with itself."]}, "run_times": {"this_property": ["Our DFT code, r²SCAN single point (12 atoms, 36 k-points): 8 s on 4 vCPUs (AMD EPYC).", "Our DFT code, HSE06 single point with band energies (12 atoms, 70 k-points, bands at 2 k-points): 2.1 min on 16 vCPUs (AMD EPYC).", "Our DFT code, r²SCAN single point with band energies (12 atoms, 80 k-points, bands at 4 k-points): 8 s on 4 vCPUs (AMD EPYC).", "Our DFT code, r²SCAN DFPT Γ-point phonons, permittivity and Born charges with their ground state (12 atoms, 96 k-points, further k-points of its own for the field's response): 1.7 min on 16 vCPUs (AMD EPYC).", "pydefect, finite-size charge corrections, 10 runs: 2 to 3 s each on 4 vCPUs (AMD EPYC), summing to 26 s.", "Its runs, timed or not, include those on the perfect crystal, and the semilocal search for the defect's structures."]}}